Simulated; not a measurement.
{"formula": "Cs2SnBr6", "space_group": "Fm-3m", "property": "band gap", "method": {"name": "HSE06, without phonons or spin–orbit coupling, but for the values that name the coupling", "program": "dft", "known_error": "In our tests on 31 oxides and halides of Zn, Cd, Ga, In, Ge, Sn or Sb, HSE06's gap was nearly always narrower than the measured one, by 0.55 eV on average."}, "notes": ["The change that spin–orbit coupling makes to the gap is from HSE06 made self-consistent with it."], "values": {"band_gap_eV": 2.36, "gap_type": "direct", "valence_top_at": "Γ", "conduction_bottom_at": "Γ", "least_direct_gap_eV": 2.36, "band_gap_with_spin_orbit_eV": 2.25, "least_direct_gap_with_spin_orbit_eV": 2.25}, "structure": {"cell": {"a": 10.778}, "sites": [["Cs", "8c", 0.25, 0.25, 0.25], ["Sn", "4a", 0, 0, 0], ["Br", "24e", 0.2434, 0, 0]], "relaxed_in": "r²SCAN+rVV10", "starting_structure": "a calculated one from the Materials Project"}, "ground_state": {"method": "r²SCAN+rVV10", "program": "dft", "energy_above_hull_meV_per_atom": 0, "band_gap_eV": 1.66, "band_gap_with_spin_orbit_eV": 1.57, "magnetic_order": "none"}, "run_times": {"this_property": ["HSE06 single point with band energies (9 atoms, 3×3×3 k-mesh, bands at 3 k-points): 15 s on 16 vCPUs (AMD EPYC).", "HSE06 single point (9 atoms, 16 k-points): 4 s on 16 vCPUs (AMD EPYC).", "HSE06+SOC single point (9 atoms, 16 k-points): 28 s on 16 vCPUs (AMD EPYC).", "Together these used 13 vCPU-minutes."]}}